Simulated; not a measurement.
{"formula": "Cr13Mn3", "space_group": "Amm2", "property": "magnetic ground state among collinear orders", "method": {"name": "r²SCAN", "program": "dft", "known_error": "On metals of V to Ni other than oxides and halides in our tests, it told rightly whether a magnet has a net moment or is an antiferromagnet in 82 of 96, made strong magnets' net moments 14% too large on average, and gave moments to 13 of 22 that have no magnetic order. Its competing phases and elements may have used any of our builds. Put on one zero, their energies agreed within 0.13 meV per atom in nine of ten, but about one magnetic run in fifty ended in another state."}, "notes": ["The moments are spins alone, and a site's is that within a sphere whose radius is about 0.4 of its atom's shortest bond.", "A label such as Cr1 counts that element's sites, in the structure's order.", "The polarisation is averaged over about 0.1 eV.", "Moments that are too large can reverse the polarisation's sign, as they do in iron.", "r²SCAN puts the magnetic metals Cr, Fe and Co too low in energy beside many of their compounds, so one that has been made can seem unstable, most of all where that element is among its competing phases.", "In our tests r²SCAN made most magnetic metals' net moments too large, a few by over half. A weak moment can be several times too large, and even a large one may not be real.", "r²SCAN's large moments on Cr made several metals' volumes over 5% too large in our tests."], "caution": "Some of these results are doubtful; see the notes after them.", "values": {"magnetic_order": "ferrimagnetic", "kind_of_order_is_decided_in_this_method": true, "net_moment_μB_per_formula_unit": 0.82, "magnetisation_T": 0.045, "site_moments_μB": {"Cr1": -2.59, "Cr2": -2.7, "Cr3": -2.61, "Cr4": 2.58, "Cr5": -2.61, "Cr6": -2.71, "Cr7": 2.69, "Mn1": -3.49, "Mn2": 3.52}, "spin_polarisation_at_fermi_level_percent": 12, "list_of_orders": [{"order": "the ground state's order (spins opposed in all of the Cr1–Cr4 pairs at 2.57 Å, all of the Cr4–Cr5 pairs at 2.58 Å, all of the Cr3–Cr4 pairs at 2.58 Å and all of the Cr4–Mn1 pairs at 2.58 Å)", "energy_meV_per_magnetic_atom": 0}, {"order": "spins opposed in all of the Cr1–Cr4 pairs at 2.57 Å, all of the Cr4–Cr5 pairs at 2.58 Å, all of the Cr3–Cr4 pairs at 2.58 Å and none of the Cr4–Mn1 pairs at 2.58 Å", "energy_meV_per_magnetic_atom": 66}, {"order": "spins opposed in none of the Cr1–Cr4 pairs at 2.57 Å, all of the Cr4–Cr5 pairs at 2.58 Å, all of the Cr3–Cr4 pairs at 2.58 Å and all of the Cr4–Mn1 pairs at 2.58 Å", "energy_meV_per_magnetic_atom": 407}]}, "structure": {"cell": {"a": 5.97, "b": 8.459, "c": 8.464}, "sites": [["Cr", "2a", 0, 0, 0], ["Cr", "2a", 0, 0, 0.4977], ["Cr", "2b", 0.5, 0, 0.0002], ["Cr", "4c", 0.2493, 0, 0.248], ["Cr", "4d", 0, 0.2486, 0.2487], ["Cr", "4e", 0.5, 0.251, 0.7487], ["Cr", "8f", 0.2494, 0.2494, -0.0013], ["Mn", "2b", 0.5, 0, 0.4964], ["Mn", "4c", 0.2493, 0, 0.7495]], "relaxed_in": "r²SCAN", "starting_structure": "a calculated one from the Alexandria database"}, "ground_state": {"method": "r²SCAN", "program": "dft", "energy_above_hull_meV_per_atom": 24}, "notes_on_the_results": {"notes": ["By their coarse meshes of k-points, the list's energies can be several meV off.", "Spins are opposed in all of the Cr1–Cr4 pairs at 2.57 Å and in all of the Cr4–Cr5 pairs at 2.58 Å.", "This is the lowest state found from 80 collinear starts. The list's distances and energies, per Cr or Mn atom, are from rougher runs with fewer k-points, on one structure close to the final one. With the two compared states relaxed and with the full k-points, this state lies 275 meV per Cr or Mn atom below the state whose large Mn spins are parallel. The list leaves out further states, from +458 up.", "In the relaxed state with parallel spins, an ion's moment is under half of its size here, so that difference isn't a coupling of the spins."]}}